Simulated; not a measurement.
{"formula": "GaAlP2", "space_group": "P-4m2", "property": "doping limits", "method": {"name": "r²SCAN supercells of the charged native defects, at one k-point, corrected for their size, and set against HSE06's band edges", "program": "VASP 6.6.1, with our DFT code for the band edges and the permittivity, and pydefect 0.10.1 for the correction", "known_error": "Where two crystals' limits differed by 0.75 eV or more, the one with the lower value had reached the higher measured carrier density in 26 of 26 p-type pairs, mostly against three oxides, and 36 of 47 n-type ones, and in wide gaps the limits can be too hopeful by 0.7 eV or more."}, "notes": ["The limits are from vacancies of Ga, Al and P; interstitial Ga, Al and P; the antisites P on Ga, P on Al, Ga on P, Ga on Al and Al on P. Net charges are in brackets, with any spin. With its electrons paired, each is taken at its usual charges, or, if it has none, at growing charges of both signs, up to one that is too great for it, and beyond 4 only as far as its ions' full charges lead. Unpaired electrons are tried where one of those states has a level for them. A listed state needn't be the defect's stable one anywhere in the gap, and at a high charge may include carriers that the host traps beside it. The supercell has 48 atoms, and its images lie 10.2 Å apart. There, at one mean-value k-point, away from Γ, VASP relaxed 50 defect structures with PBEsol, and then, with r²SCAN, each defect's best at each charge that it held. A relaxation stops, often at its first step in the second functional, once it is predicted to gain under 4 meV more in the first or 8 meV in the second, and that gain is counted. One that runs out of steps may have up to 50 meV left. The size correction (after Kumagai and Oba) uses a static permittivity of 10.4 to 10.5 by axis.", "A limit is the Fermi level at which the first of these native defects costs nothing, and says nothing of whether a dopant dissolves or is shallow.", "The remaining notes are on the crystal's structure and ground state.", "The gap in r²SCAN is typically 20 to 30% too narrow, by our tests."], "caution": "Some of these results are doubtful; see the notes after them.", "structure": {"cell": {"a": 3.867, "c": 5.464}, "sites": [["Ga", "1a", 0, 0, 0], ["Al", "1c", 0.5, 0.5, 0.5], ["P", "2g", 0, 0.5, 0.2501]], "relaxed_in": "r²SCAN", "starting_structure": "a calculated one from the Materials Project"}, "values": {"host_band_gap_eV": 2.29, "p_type_limit_above_valence_band_eV": -0.27, "n_type_limit_below_conduction_band_eV": -0.53, "growth_for_these_limits": "the best for each doping"}, "ground_state": {"method": "r²SCAN", "program": "our DFT code", "energy_above_hull_meV_per_atom": 4, "magnetic_order": "none"}, "notes_on_the_results": {"notes": ["Aligned by the mean electrostatic potential, HSE06's valence-band top lies 0.29 eV below r²SCAN's, and its conduction-band bottom 0.11 eV above r²SCAN's, whose gap is 1.89 eV with the supercell's settings. The chemical potentials are bounded by the crystal's competing phases, calculated in our DFT code with r²SCAN at 0 K. Any lower form of its own formula is ignored. These energies put the crystal 4 meV per atom above its competing phases of other formulas, which is within the functional's error, so it is taken as level with them, which narrows the chemical potentials' range or fixes them.", "p-type limit: −0.27 eV, counted from the valence-band top into the gap, and so inside the band. Only with the Fermi level there would P on Al (2+) and interstitial Al (3+) cost nothing. By HSE06's edges that is too near the edge to tell whether p-type doping is hindered. This is with chemical potentials, counted from the elements at 0 K, of −0.48 eV for Ga, −0.92 eV for Al and −0.57 eV for P, in equilibrium with solid AlP from the Materials Project and solid GaP from the Materials Project.", "In that growth, with the Fermi level at the valence-band top, the formation energies, in the order in which the donors would pin it, are 0.54 eV for P on Al (2+), 0.81 eV for interstitial Al (3+), 0.64 eV for P on Ga (2+), 1.38 eV for interstitial Ga (3+), 1.71 eV for the P vacancy (3+), 1.70 eV for interstitial Al (2+, spin 1/2), 2.95 eV for interstitial P (3+), 1.98 eV for the P vacancy (2+, spin 1/2), 3.19 eV for interstitial P (2+, spin 1/2), 1.69 eV for P on Ga (+, spin 1/2), 1.70 eV for P on Al (+, spin 1/2), 2.18 eV for the P vacancy (+), 2.50 eV for interstitial Ga (+) and 2.97 eV for interstitial P (+). Where a defect costs more at a greater charge, by these energies it never takes that charge with the Fermi level in the gap. P on Al (2+) has 4 P at 2.25 Å, where Al had 4 P at 2.37 Å.", "n-type limit: −0.53 eV, counted from the conduction-band bottom into the gap, and so inside the band. Only with the Fermi level there would the Ga vacancy (3−) and Ga on P (2−) cost nothing. This is with chemical potentials, counted from the elements at 0 K, of −0.12 eV for Ga, −0.56 eV for Al and −0.93 eV for P, in equilibrium with solid AlP from the Materials Project and solid GaP from the Materials Project.", "In that growth, with the Fermi level at the conduction-band bottom, the formation energies, in the order in which the acceptors would pin it, are 1.59 eV for the Ga vacancy (3−), 1.06 eV for Ga on P (2−), 1.63 eV for the Al vacancy (3−), 2.76 eV for the P vacancy (3−), 2.17 eV for the Ga vacancy (2−, spin 1/2), 2.23 eV for the Al vacancy (2−, spin 1/2), 2.33 eV for Al on P (2−), 2.68 eV for the P vacancy (2−, spin 1/2), 1.63 eV for Ga on P (−, spin 1/2), 5.98 eV for interstitial P (3−), 2.57 eV for the P vacancy (−), 2.79 eV for Al on P (−, spin 1/2) and 3.70 eV for interstitial P (−). Where a defect costs more at a greater charge, by these energies it never takes that charge with the Fermi level in the gap. Around the Ga vacancy (3−), its 4 nearest P (at first 2.37 Å away) move about 0.1 Å inwards.", "Interstitial Ga (2+) is left out, since it doesn't hold that charge here, and takes electrons from the valence band or from distant atoms. Interstitial P (2−), Ga on Al (2−) and Ga on Al (−) are left out, since each doesn't hold that charge here, and gives electrons to the conduction band or to distant atoms. Whether a defect holds a charge was tested only in PBEsol or r²SCAN, so a state that is left out might be held with the Fermi level between r²SCAN's band edge and HSE06's. Both limits lie beyond r²SCAN's own band edges, so such a state could pin the Fermi level sooner.", "Another form of this crystal is 1 meV per atom lower, so this one may be unstable to a distortion that this supercell can't hold."]}, "run_times": {"this_property": ["Our DFT code, r²SCAN single point (4 atoms, 108 k-points): 3 s on 4 vCPUs (AMD EPYC 9R45).", "Our DFT code, HSE06 single point with band energies (4 atoms, 108 k-points, bands at 1 k-point): 12 s on 16 vCPUs (Intel Xeon).", "Our DFT code, r²SCAN single point with band energies (4 atoms, 216 k-points, bands at 4 k-points): 5 s on 4 vCPUs (Intel Xeon 6975P-C).", "Our DFT code, r²SCAN DFPT Γ-point phonons, permittivity and Born charges with their ground state (4 atoms, 245 k-points, 700-point k-mesh for the density and further k-points of its own for the field's response): 22 s on 4 vCPUs (Intel Xeon 6975P-C).", "pydefect, finite-size charge corrections, 77 runs: 1 to 3 s each on 4 vCPUs, summing to 3.1 min.", "Its runs, timed or not, include those on the perfect crystal, and any on an element, but not those behind its hull of competing phases."]}}